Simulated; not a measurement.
{"formula": "BaHfSi3O9", "space_group": "P-6c2", "property": "surface energy and band edges", "of": {"face": "(0 0 0 1)", "termination": "half a plane of BaHf, with 3 O at 1.17 Å beneath it as cut"}, "method": {"name": "r²SCAN on a slab, with HSE06 for the band edges that are marked so", "program": "dft", "known_error": "In our tests on ten faces, ionisation energies were on average 0.4 eV off in HSE06 and 0.8 in r²SCAN, and up to 1.1 and 1.7 too low (MgO), and seven faces' affinities 0.3 and 0.4 eV off on average, and up to 0.9 and 1.2; the surface energy is untested."}, "notes": ["The band edges are the crystal's own, and leave out the face's states in the gap.", "The cut leaves half of one plane on each side, and a face that ends in a whole plane can have very different values.", "The slab is bare and stoichiometric. A learned potential (PET-OMat) chose its cut and starting positions, from which r²SCAN relaxed it, with its middle held. A reconstruction may have been missed.", "The values leave out spin–orbit coupling.", "The remaining notes are on the crystal's structure and ground state.", "The gap in r²SCAN is typically 20 to 30% too narrow, by our tests."], "caution": "Some of these results are doubtful; see the notes after them.", "structure": {"cell": {"a": 6.772, "c": 10.021}, "sites": [["Ba", "2a", 0, 0, 0], ["Hf", "2c", "1/3", "2/3", 0], ["Si", "6k", 0.4443, 0.0529, 0.25], ["O", "6k", 0.4202, 0.2827, 0.25], ["O", "12l", 0.0869, 0.4081, 0.1165]], "relaxed_in": "r²SCAN", "starting_structure": "a calculated one from the Materials Project", "slab": {"atoms": 168, "thickness_A": 30.1, "surface_cell": {"a": 6.77, "b": 11.73, "gamma": 90.0}}}, "values": {"surface_energy_J_per_m2": 1.9, "ionisation_energy_eV": 3.74, "electron_affinity_eV": -1.59, "ionisation_energy_hse06_eV": 4.46, "electron_affinity_hse06_eV": -2.01, "gap_at_face_eV": 0.72, "filled_surface_states_above_valence_top_eV": 0.71, "empty_surface_states_below_conduction_bottom_eV": 3.9, "tensile_surface_stress_averaged_over_directions_N_per_m": -2.2, "outer_atoms_move_out_from_slab_middle_A": {"Ba": 0.0, "Hf": -0.47}}, "ground_state": {"method": "r²SCAN", "program": "dft", "energy_above_hull_meV_per_atom": 0, "magnetic_order": "none"}, "notes_on_the_results": {"notes": ["Relaxing moves Ba atoms by up to 2.1 Å, so the values are of a face that has rearranged, and may no longer end as it was cut.", "The cut breaks 7.6 Ba–O (2.78 Å) and 7.6 Hf–O (2.07 Å) bonds per nm², besides 7.6 Ba–O (3.55 Å) contacts, for the two new faces together."]}, "run_times": {"this_property": ["The learned potential PET-OMat, first guess at the structure, which DFT may not use (28 atoms): 8 s on 4 vCPUs (AMD EPYC).", "The learned potential PET-OMat, screening and relaxations of candidate slabs, 6 runs: from 3.0 min (at most 128 atoms, 1 face) to 9.8 min (at most 128 atoms, 9 faces) on 16 vCPUs, summing to 37 min.", "r²SCAN single point, 21 runs: from 26 s (56 atoms, 6 k-points, cell with vacuum) to 16 min (140 atoms, 32 k-points, cell with vacuum) on 16 vCPUs (AMD EPYC), summing to 67 min.", "r²SCAN single point, 7 runs: from 23 s (28 atoms, 30 k-points) to 4.7 min (28 atoms, 576 k-points) on 4 vCPUs, summing to 10 min.", "r²SCAN relaxation in a fixed cell, 7 runs (cell with vacuum): from 75 s (112 atoms, 4 k-points, 8 steps) to 5.0 min (168 atoms, 8 k-points, 7 steps) on 16 vCPUs (AMD EPYC), summing to 21 min.", "r²SCAN single point with band energies, 3 runs (cell with vacuum): from 4.2 min (84 atoms, 48 k-points, bands at 14 k-points) to 8.1 min (168 atoms, 15 k-points, bands at 14 k-points) on 16 vCPUs (AMD EPYC), summing to 17 min.", "r²SCAN single point with band energies (28 atoms, 18 k-points, bands at 1 k-point): 13 s on 4 vCPUs (AMD EPYC).", "HSE06 single point with band energies (28 atoms, 18 k-points, bands at 1 k-point): 29 s on 16 vCPUs (AMD EPYC).", "HSE06 single point (56 atoms, 6 k-points, cell with vacuum): 33 min on 16 vCPUs (AMD EPYC).", "HSE06 single point, 2 runs (112 atoms, cell with vacuum): 43 min (4 k-points) and 2.6 h (6 k-points) on 32 vCPUs (AMD EPYC).", "Together these used 153 vCPU-hours.", "These runs were for 7 cuts of its faces together."]}}